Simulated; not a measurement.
{"property": "binding energies and charge levels of a defect pair", "host": "zinc-blende GaAs", "formula": "GaAs", "space_group": "F-43m", "defect": "O on a site of As next to an interstitial H", "symbol": "O_As–H_i", "method": "The defects' values and the gaps are calculated by DFT, and not measured. The main ones are the hybrid HSE06's, with r²SCAN's beside them where those were obtained. The program is the DFT code, a plane-wave PAW code, at 420 eV, with one mean-value k-point in each supercell. In every functional the cell is held at r²SCAN's lattice, and the host's sites and the distances between them are r²SCAN's. At each charge r²SCAN relaxed many starts in the small cell (sites, bonds made or broken, spins and random moves), and the best of those in the main cell. HSE06 then relaxed the best few at the charges that might be stable, with further starts where a carrier might settle on one atom. In the main cell the lowest states' energies add r²SCAN's change from that k-point to a 2×2×2 mesh. Charged cells have Kumagai and Oba's correction (Phys. Rev. B 89, 195205), by our own code, with the static permittivity. Band edges are the perfect crystal's in the same functional, a hybrid's from a coarse mesh plus r²SCAN's change to a fine one, and they aren't shifted to the measured gap. As a check of the size, r²SCAN's lowest structures were relaxed again in the large cell. There is no spin–orbit coupling, dispersion term or vibrational energy. Each run's spin is collinear and fixed. Open shells with no net spin were tried only on dangling bonds in a covalent crystal, or where some moments had turned over by themselves. Holes on separate anions were mostly tried only with parallel spins, so their net spin is undecided.", "known_error": "Against 60 measured levels of pairs, most of them in Si and none a deep one in an oxide, this method's HSE06 missed by 0.09 eV on average and by at most 0.42, so close levels or spins may be in the wrong order, and 14 of the 60 came out metastable or at or beyond a band's edge. Against 18 measured binding energies HSE06 missed by 0.21 eV on average and by at most 0.74, nearly always binding too strongly. Other functionals' values weren't checked against measurements. Levels in wide-gap oxides and nitrides are probably less sure, since they move with the share of exact exchange. The large cell moved about 95% of r²SCAN's levels and bindings by 0.09 eV or less, though it tends to move a layered host's further. Searching 61 defects again, with three times the random moves, found a lower state in HSE06 for 5 of them, by 0.2 to 0.5 eV, and at 7 of 183 stable charges.", "definitions": "The two parts are nearest neighbours of their kinds of site, and an interstitial lies beside its partner or on an atom beside it. A binding energy is the separate parts' energy less the pair's, so it's positive where they attract. At a fixed charge the parts share it in the cheapest way that their counted states allow, which may leave a hole (h⁺) or an electron (e⁻) to the crystal. At a given Fermi level each has its own stable charge, and electrons come and go at that level. A neutral defect is the lowest of its neutral state and its charged ones with their carriers given to the crystal, at the band's edge or self-trapped. Each charge has the lowest sites, shape and spin that were found for it, so a level may join states on unlike sites. Levels are thermodynamic. Stable charges, structures and unlabelled values are HSE06's. A level at or just beyond an edge is of a localised state, and may lie inside the real gap, above all where HSE06's is too narrow. Another functional's values are for the same charges, from its own valence band, and may lie outside its own gap. They're left out where no such state was obtained in it, or its lowest isn't counted. A state isn't counted if a carrier has over 30% of its weight spread on the far half of the atoms, so shallow, hydrogen-like levels are missing, and such a donor or acceptor shows as charged across the gap. Nor is one in which the host breaks down at an extreme charge, by joining its anions with more holes than the parts bring or by further atoms leaving their sites, though most that have a milder charge's shape do count, as do most pairs with v_O at +2. Such states weren't searched in full. A state's energy is its cell's less the perfect cell's, with its electrons exchanged at the valence band's top and no reservoir for its atoms. Its nearest atoms are in Å from its middle. An atom's moment is the spin in its share of the cell, which can be a neighbour's dangling bond's. A small v is a vacancy.", "notes_with_values_in_HSE06_unless_they_name_another_method": ["Some of these results are doubtful; see the notes after them."], "band_gap_eV": {"HSE06": 1.35, "r2SCAN": 0.96}, "binding_energies": {"at_fixed_charge": [{"reaction": "O_As(+1) + H_i(+1) → O_As–H_i(+2)", "binding_eV": {"HSE06": 0.86, "r2SCAN": 0.74, "r2SCAN_in_the_large_cell": 0.72}}, {"reaction": "O_As(+1) + H_i(-1) → O_As–H_i(0)", "binding_eV": {"HSE06": 1.91, "r2SCAN": 1.94, "r2SCAN_in_the_large_cell": 1.95}}], "by_fermi_level_in_HSE06": [{"fermi_level": "the valence band's top", "reaction": "O_As(+1) + H_i(+1) → O_As–H_i(+2)", "binding_eV": {"HSE06": 0.86}}, {"fermi_level": "mid-gap", "reaction": "O_As(+1) + H_i(+1) + 2 e⁻ → O_As–H_i(0)", "binding_eV": {"HSE06": 1.44}}, {"fermi_level": "the conduction band's bottom", "reaction": "O_As(-1) + H_i(-1) → O_As–H_i(0) + 2 e⁻", "binding_eV": {"HSE06": 1.15}}], "between_neutral_defects_in_HSE06": {"binding_eV": {"HSE06": 2.48}, "with_their_carriers_in_the_crystal": ["H_i(+1)"]}}, "stable_charges_in_HSE06": [2, 0], "charge_transition_levels": [{"transition": "(+2/0)", "above_valence_band_eV": {"HSE06": 0.38, "r2SCAN": 0.1, "r2SCAN_in_the_large_cell": 0.09}, "below_conduction_band_in_HSE06_eV": 0.96}], "levels_of_metastable_charges_between": [{"transition": "(+2/+1)", "above_valence_band_eV": {"HSE06": 0.57, "r2SCAN": 0.27}, "below_conduction_band_in_HSE06_eV": 0.78}, {"transition": "(+1/0)", "above_valence_band_eV": {"HSE06": 0.2, "r2SCAN": -0.08}, "below_conduction_band_in_HSE06_eV": 1.15}], "parts_alone": {"O_As": {"stable_charges_in_HSE06": [1, -1], "charge_transition_levels": [{"transition": "(+1/-1)", "above_valence_band_eV": {"HSE06": 0.97, "r2SCAN": 0.73, "r2SCAN_in_the_large_cell": 0.72}, "below_conduction_band_in_HSE06_eV": 0.38}], "levels_of_metastable_charges_between": [{"transition": "(+1/0)", "above_valence_band_eV": {"HSE06": 1.04, "r2SCAN": 0.76, "r2SCAN_in_the_large_cell": 0.76}, "below_conduction_band_in_HSE06_eV": 0.31}, {"transition": "(0/-1)", "above_valence_band_eV": {"HSE06": 0.9, "r2SCAN": 0.7, "r2SCAN_in_the_large_cell": 0.69}, "below_conduction_band_in_HSE06_eV": 0.44}]}, "H_i": {"stable_charges_in_HSE06": [1, -1], "charge_transition_levels": [{"transition": "(+1/-1)", "above_valence_band_eV": {"HSE06": 0.91, "r2SCAN": 0.7, "r2SCAN_in_the_large_cell": 0.7}, "below_conduction_band_in_HSE06_eV": 0.44}], "levels_of_metastable_charges_between": [{"transition": "(0/-1)", "above_valence_band_eV": {"HSE06": 0.43, "r2SCAN": 0.3, "r2SCAN_in_the_large_cell": 0.31}, "below_conduction_band_in_HSE06_eV": 0.92}]}}, "states": [{"method": "HSE06, with r²SCAN's change to the finer mesh in its energy", "charge": 2, "stable_for_fermi_levels_eV": [0.0, 0.38], "net_spin_μB": 0, "structure": "One H lies between the sites, with 1 O at 0.97 Å and 3 Ga at 2.41 to 2.69 Å. One O lies 0.79 Å from a 4-fold site of As, with 1 H at 0.97 Å and 2 Ga at 2.05 Å. Those two atoms are 0.97 Å apart.", "energy_eV": {"HSE06": 4275.622}, "of_which_Kumagai_Oba_correction_eV": 0.26, "nearest_atoms": ["H -0.12 0.33 0.33", "O 0.12 -0.33 -0.33", "Ga 0.90 -1.79 0.88", "Ga 0.90 0.88 -1.79", "Ga -2.45 1.29 1.29", "As -0.62 2.40 2.40", "As 2.22 -0.41 2.40", "As 2.22 2.40 -0.42"]}, {"method": "HSE06, with r²SCAN's change to the finer mesh in its energy", "charge": 1, "stable_for_fermi_levels_eV": null, "net_spin_μB": 1, "structure": "One H lies between the sites, with 1 O at 0.99 Å and 3 Ga at 2.27 to 2.47 Å. One O lies 0.79 Å from a 4-fold site of As, with 1 H at 0.99 Å and 2 Ga at 2.01 to 2.02 Å. Those two atoms are 0.99 Å apart. Its largest moments, in μB, are 0.30 on Ga and 0.23 on H.", "energy_eV": {"HSE06": 4276.193}, "of_which_Kumagai_Oba_correction_eV": 0.045}, {"method": "HSE06, with r²SCAN's change to the finer mesh in its energy", "charge": 0, "stable_for_fermi_levels_eV": [0.38, 1.35], "net_spin_μB": 0, "structure": "One O lies 0.92 Å from a 4-fold site of As, with 3 Ga at 1.98 Å and 1 H at 2.04 Å. One H lies between the sites, with 1 Ga at 1.54 Å. Those two atoms are 2.04 Å apart.", "energy_eV": {"HSE06": 4276.39}, "of_which_Kumagai_Oba_correction_eV": 0, "nearest_atoms": ["O 0.58 0.60 0.59", "H -0.58 -0.60 -0.59", "Ga -1.48 -1.47 -1.48", "Ga -1.03 1.42 1.40", "Ga 1.40 -1.01 1.40", "Ga 1.40 1.42 -1.02", "As -0.01 -2.84 -2.85", "As -2.85 -2.84 -0.01", "As -2.85 0.01 -2.84", "As 0.12 2.94 2.93", "As 2.93 2.94 0.12", "As 2.93 0.13 2.93"], "next_state_found": {"method": "HSE06, with r²SCAN's change to the finer mesh in its energy", "higher_by_eV": {"HSE06": 0.29}, "net_spin_μB": 0, "structure": "One O lies between the sites, with 1 H at 0.99 Å and 2 Ga at 1.98 Å. One H lies on a 4-fold site of As, with 1 O at 0.99 Å and 4 Ga at 2.30 to 2.45 Å. Those two atoms are 0.99 Å apart."}}, {"method": "HSE06, with r²SCAN's change to the finer mesh in its energy", "charge": -1, "stable_for_fermi_levels_eV": null, "net_spin_μB": 1, "structure": "One H lies on a 4-fold site of As, with 1 O at 0.99 Å and 4 Ga at 2.23 to 2.41 Å. One O lies between the sites, with 1 H at 0.99 Å and 2 Ga at 1.96 Å. Those two atoms are 0.99 Å apart. Its largest moments, in μB, are 0.19 on Ga and 0.16 on Ga.", "energy_eV": {"HSE06": 4278.203}, "of_which_Kumagai_Oba_correction_eV": 0.12}, {"method": "HSE06, with r²SCAN's change to the finer mesh in its energy", "charge": -2, "stable_for_fermi_levels_eV": null, "net_spin_μB": 0, "structure": "One Ga lies between the sites, with 1 O at 1.81 Å, 1 H at 2.51 Å, 1 Ga at 2.53 Å and 3 As at 2.53 to 3.23 Å. One O lies between the sites, with 2 Ga at 1.80 to 1.81 Å. One H lies between the sites, with 1 Ga at 1.57 Å. A 4-fold site of As is empty, 1.57 Å from the Ga, 1.37 Å from the O and 1.23 Å from the H. A 4-fold site of Ga is empty, 1.19 Å from the Ga, 2.19 Å from the O and 3.29 Å from the H. The two empty sites are 2.45 Å apart.", "energy_eV": {"HSE06": 4279.745}, "of_which_Kumagai_Oba_correction_eV": 0.44}], "search": {"charges_tried": [-2, -1, 0, 1, 2, 3, 4], "r2SCAN_relaxations_in_the_small_cell": 363, "r2SCAN_relaxations_in_the_main_cell": 36, "HSE06_relaxations": 15}, "host_crystal": {"lattice": "relaxed in r²SCAN", "primitive_cell_Å": ["2.8335 -2.8335 0.0000", "-2.8335 0.0000 -2.8333", "2.8335 2.8335 0.0000"], "atoms_Å": ["Ga 0.0000 0.0000 0.0000", "As 1.4167 -1.4167 -1.4167"], "static_permittivity_in_r2SCAN_xx_yy_zz": [13.6, 13.6, 13.6], "supercells": {"small": {"atoms": 64, "nearest_image_Å": 11.3}, "main": {"atoms": 216, "nearest_image_Å": 17.0, "matrix": [[3, 6, 3], [3, 0, 3], [3, 0, -3]], "k_point": [0.23, -0.23, -0.25]}, "large": {"atoms": 440, "nearest_image_Å": 23.7}}}, "notes_on_the_results": {"notes_with_values_in_HSE06_unless_they_name_another_method": ["O_As(-1) has more of the host's atoms off their sites than at +1, so its further carriers may be held by the rearranged host as much as by the defect."]}, "run_times": ["search of many r²SCAN relaxations, four at a time, in the small cell, 11 runs (64 to 65 atoms): 814 to 2,544 s each on 16 vCPUs (AMD EPYC, Intel Xeon).", "r²SCAN relaxation, in the main cell: 72 s on 32 vCPUs (AMD EPYC).", "r²SCAN relaxation, in the main cell, 36 runs: 7 to 31 s each on one H100.", "HSE06 band edges, in the primitive cell (2 atoms): 15 s on 32 vCPUs (AMD EPYC).", "r²SCAN band edges, in the primitive cell, 2 runs (2 atoms): 6 to 25 s each on 32 vCPUs (AMD EPYC).", "HSE06 relaxation, in the main cell, 16 runs: 16 to 86 s each on one H100.", "r²SCAN single point, in the main cell on 2×2×2 k-points: 273 s on 32 vCPUs (AMD EPYC).", "r²SCAN single point, in the main cell on 2×2×2 k-points, 16 runs: 10 to 20 s each on one H100.", "r²SCAN single point, in the main cell, 9 runs: 5 to 8 s each on one H100.", "r²SCAN relaxation, in the large cell, 3 runs: 14 to 20 s each on one H100."]}